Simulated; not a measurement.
{"formula": "GdYbAgS3", "space_group": "C2/m", "property": "orbital make-up of the electronic states", "method": {"name": "r²SCAN, with Löwdin's projections of the states", "program": "our DFT code", "known_error": "In our tests on 61 crystals, our DFT code and VASP agreed within 0.05 eV on a centre and 1 point on a share nine times in ten, but another choice of orbitals often changes a share by 10 to 60% of itself, and typically moves a centre by 0.1 eV, or by 0.3 for an early metal's d and 0.7 for a metal's p."}, "notes": ["Our DFT code projects the states on free atoms' orbitals, made orthogonal by Löwdin's method, and our own script averages over energy, so counts and shares are approximate.", "A shell's centre is the mean energy of the middle 80% of its filled states, over all its element's atoms, and its marks are the means around their 10% and 90% points. Its count includes its share of the bonds, so a formally empty shell has one too.", "r²SCAN puts Gd's filled 4f states about 3 eV too high, and its empty ones too low.", "Energies are from the Fermi level, and states are counted down to −12 eV, or −17 for Gd 5d, Yb 5d and S 3p. A shell may have gaps between its marks, so its centre is a mean and needn't be a level. Weight in a distant band can pull a mark far out, and the centre too.", "Densities of states are of both spins, and are converged to about 5%, except beside narrow peaks and in dips. Those at the Fermi level are averaged over about 0.1 eV, so beside a steep edge they take in its tail.", "Most metals' empty p shells aren't projected on, so their neighbours' counts and shares take in part of that weight.", "The d shells of Gd and Yb are wide enough to take in part of the neighbours' states, so their weight in the filled states and at the Fermi level can be too high.", "These states are calculated without spin–orbit coupling, which would split Gd 4f and Yb 4f.", "The remaining notes are on the crystal's structure and ground state.", "r²SCAN binds trivalent Yb too weakly, by about 0.6 eV for each Yb atom beyond its usual error, and divalent YbCl₂ by 0.4, in our tests against measurement.", "r²SCAN can choose the wrong magnetic order in a metal."], "caution": "The crystal's structure or ground state is in some doubt; see the notes after the results.", "structure": {"cell": {"a": 17.256, "b": 3.851, "c": 8.134, "beta": 104.02}, "sites": [["Ag", "4i", 0.0261, 0, 0.7149], ["Gd", "4i", 0.3347, 0, 0.4078], ["Yb", "4i", 0.3677, 0, 0.9285], ["S", "2a", 0, 0, 0], ["S", "2d", 0, 0.5, 0.5], ["S", "4i", 0.1704, 0, 0.3452], ["S", "4i", 0.1822, 0, 0.8438]], "relaxed_in": "r²SCAN", "starting_structure": "a calculated one from the Open Quantum Materials Database"}, "values": {"filled_shells": {"Ag 4d": {"electrons_per_atom": 9.8, "centre_eV": -5.02, "lower_mark_eV": -6.3, "upper_mark_eV": -3.0}, "Gd 5d": {"electrons_per_atom": 1.9, "centre_eV": null, "lower_mark_eV": null, "upper_mark_eV": -2.1}, "Gd 4f": {"electrons_per_atom": 7.1, "centre_eV": -6.08, "lower_mark_eV": -6.2, "upper_mark_eV": -5.9}, "Yb 5d": {"electrons_per_atom": 1.5, "centre_eV": null, "lower_mark_eV": null, "upper_mark_eV": -2.6}, "Yb 4f": {"electrons_per_atom": 13.8, "centre_eV": -0.17, "lower_mark_eV": -0.3, "upper_mark_eV": -0.1}, "S 3p": {"electrons_per_atom": 4.7, "centre_eV": -4.17, "lower_mark_eV": -6.1, "upper_mark_eV": -2.4}}, "states_at_the_fermi_level_per_eV_per_atom": null, "mean_states_per_eV_per_atom_in_ranges_from_the_fermi_level": {"−1.5 to 0 eV": 1.57, "−0.3 to 0 eV": 7.58, "0 to 0.3 eV": null, "0 to 1.5 eV": 0.98}, "shares_at_the_fermi_level_percent": {"Yb 4f": 97, "Gd 5d": 1, "S 3p": 1}, "states_at_the_fermi_level_per_eV_per_atom_of_its_element": null}, "ground_state": {"method": "r²SCAN", "program": "our DFT code", "energy_above_hull_meV_per_atom": 96, "magnetic_order": "antiferromagnetic", "kind_of_order_is_decided_in_this_method": false}, "notes_on_the_results": {"notes": ["Part of Gd 5d lies far down, among the s bands, which pull its lower mark down to −13.1 eV, and can pull its centre too, which comes out at −5.24 eV, so neither is given as a value.", "Part of Yb 5d lies far down, among the s bands, which pull its lower mark down to −13.9 eV, and can pull its centre too, which comes out at −6.46 eV, so neither is given as a value.", "No value is given for the states at the Fermi level, since the states vary too steeply with energy there for an average to describe them.", "No value is given for the mean density of states from 0 to 0.3 eV, since the k-mesh may be too coarse for it.", "Within 1.5 eV of the Fermi level the density of states, per eV and atom and averaged over about 0.1 eV, is highest (9.18) at −0.15 eV. It stays above half of that from −0.28 to −0.08 eV. Unaveraged, it is under 0.002, as in a gap or a very light band, from about −1.18 to −0.53 eV.", "The remaining notes are on the crystal's structure and ground state.", "The magnetic order is undecided, since the lowest states are too close to rank with confidence.", "r²SCAN puts ytterbium's filled 4f states too high, which often closes a gap. In that functional the crystal's electrons nearly fill whole bands, so the real one may well be a semiconductor."]}, "run_times": {"this_property": ["Our DFT code, r²SCAN single point with density of states (24 atoms, 300 k-points, 1,620-point k-mesh for the density of states, spin-polarised): 11 min on 16 vCPUs (Intel Xeon).", "Our DFT code, r²SCAN single point with density of states (24 atoms, 784 k-points, 1,620-point k-mesh for the density of states, spin-polarised): 20 min on 32 vCPUs (Intel Xeon).", "Together these used 14 vCPU-hours."]}}